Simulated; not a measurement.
{"formula": "Sr2Au4Ge3Si", "space_group": "P-4m2", "property": "relaxed structure and formation energy", "method": {"name": "r²SCAN", "program": "our DFT code", "known_error": "On alloys and other crystals with few anions or none in our tests, it missed measured formation enthalpies by 0.05 eV per atom and volumes by 1.5% on average. Its competing phases and elements may have used any of our builds. Put on one zero, their energies agreed within 0.13 meV per atom in nine of ten, but about one magnetic run in fifty ended in another state."}, "notes": ["A learned potential took the relaxation's first steps, and DFT finished it. No distortion of lower symmetry was looked for, except any that an order of spins or orbitals brings, so the crystal may be unstable against one.", "The values with spin–orbit coupling rest on a further run, with no atom moved. All the others leave it out. In our tests on six compounds, our DFT code and VASP differed by 0.01 eV per atom on average in the coupling's effect on the formation energy.", "The hull is built from a list of measured and predicted phases of these elements, in the same method. Most of those were relaxed by a learned potential and then loosely by DFT, which in a few left the potential's cell as it was.", "In our tests the cohesive energies of 22 transition metals missed by 0.4 eV per atom on average, and a compound carries its elements' errors in proportion.", "The states at the Fermi level are averaged over about 0.1 eV.", "A label such as Au1 counts that element's sites, in the structure's order.", "The formation energy is relative to fcc Sr (ferromagnetic in r²SCAN, unlike the real metal; the moments lower that metal by about 8 meV per Sr atom), fcc Au, diamond Ge and diamond Si.", "Our list of phases has no other structure of this formula, so none was compared."], "values": {"formation_energy_eV_per_atom": -0.495, "energy_above_hull_meV_per_atom": 37, "cohesive_energy_eV_per_atom": 3.85, "band_gap_eV": 0.0, "states_at_fermi_level_per_eV_per_atom": 0.36, "unenhanced_sommerfeld_coefficient_mJ_per_K2_per_mol_of_atoms": 0.85, "density_g_per_cm3": 9.49, "volume_Å3_per_atom": 21.15, "magnetic_order": "none", "formation_energy_with_spin_orbit_eV_per_atom": -0.518, "band_gap_with_spin_orbit_eV": 0.0, "states_at_fermi_level_with_spin_orbit_per_eV_per_atom": 0.36, "dimensions_of_bonding": 3, "is_polar": false, "nearest_neighbours_Å": {"Au–Ge": 2.57, "Au–Si": 2.59, "Sr–Ge": 3.39}, "neighbours": {"Sr": "6 Ge (4 at 3.39 and 2 at 3.47 Å), 8 Au (4 at 3.44 and 4 at 3.45 Å) and 2 Si at 3.47 Å [1 more Ge at 4.03 Å]", "Au1 and Au2": "4 Ge at 2.64 Å, 4 Au at 3.16 Å and 4 Sr at 3.45 Å", "Au3": "3 Ge (1 at 2.57 and 2 at 2.59 Å), 2 Si at 2.59 Å and 4 Sr at 3.44 Å", "Ge1": "4 Au at 2.59 Å, 4 Si at 3.16 Å and 4 Sr at 3.47 Å", "Ge2": "5 Au (1 at 2.57 and 4 at 2.64 Å) and 4 Sr at 3.39 Å [1 more Sr at 4.03 Å]", "Si": "4 Au at 2.59 Å, 4 Ge at 3.16 Å and 4 Sr at 3.47 Å"}, "lowest_mixture_of_other_formulas": [{"formula": "SrAu3Si", "space_group": "P4/nmm", "share_of_atoms": 0.5, "formation_energy_eV_per_atom": -0.606, "structure_is_by_analogy": true}, {"formula": "Sr2AuGe3", "space_group": "Fmmm", "share_of_atoms": 0.2, "formation_energy_eV_per_atom": -0.722, "structure_is_from": "OQMD"}, {"formula": "SrAu2Ge2", "space_group": "I4/mmm", "share_of_atoms": 0.167, "formation_energy_eV_per_atom": -0.514, "structure_is_from": "the Materials Project"}, {"formula": "Ge", "share_of_atoms": 0.133}], "energy_above_that_mixture_meV_per_atom": 37}, "structure": {"cell": {"a": 4.475, "c": 10.562}, "sites": [["Sr", "2g", 0, 0.5, 0.2484], ["Au", "1a", 0, 0, 0], ["Au", "1b", 0.5, 0.5, 0], ["Au", "2g", 0, 0.5, 0.623], ["Ge", "1c", 0.5, 0.5, 0.5], ["Ge", "2g", 0, 0.5, 0.8666], ["Si", "1d", 0, 0, 0.5]], "relaxed_in": "r²SCAN", "before_relaxation": {"source": "a calculated one from the Alexandria database", "space_group": "P-4m2", "cell": {"a": 4.515, "c": 10.714}, "sites": [["Sr", "2g", 0, 0.5, 0.2473], ["Au", "1a", 0, 0, 0], ["Au", "1b", 0.5, 0.5, 0], ["Au", "2g", 0, 0.5, 0.6233], ["Ge", "1c", 0.5, 0.5, 0.5], ["Ge", "2g", 0, 0.5, 0.8653], ["Si", "1d", 0, 0, 0.5]]}}, "notes_on_the_results": {"notes": ["No lower state came from starting with parallel spins."]}, "run_times": {"relaxation_and_ground_state": ["The learned potential PET-MAD, first guess at the structure, which DFT may not use (10 atoms): 13 s on 4 vCPUs (AMD EPYC).", "Our DFT code, r²SCAN single point, 5 runs (10 atoms): from 10 s (144 k-points, light settings) to 20 s (432 k-points) on 4 vCPUs (AMD EPYC), summing to 72 s.", "Our DFT code, r²SCAN relaxation (10 atoms, 192 k-points, 5 steps): 14 s on 16 vCPUs (AMD EPYC).", "Our DFT code, r²SCAN single point with band energies (10 atoms, 200 k-points, bands at 121 k-points): 17 s on 16 vCPUs (AMD EPYC).", "Our DFT code, r²SCAN single point with density of states (10 atoms, 147 k-points, 1,176-point k-mesh for the density of states): 21 s on 16 vCPUs (AMD EPYC).", "Our DFT code, r²SCAN+SOC single point with density of states (10 atoms, 147 k-points, 1,176-point k-mesh for the density of states): 49 s on 16 vCPUs (AMD EPYC).", "Together these used 33 vCPU-minutes."]}}